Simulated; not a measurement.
{"formula": "Sc2MnPd9", "space_group": "P4/mmm", "property": "orbital make-up of the electronic states", "method": {"name": "r²SCAN, with Löwdin's projections of the states", "program": "our DFT code", "known_error": "In our tests on 61 crystals, our DFT code and VASP agreed within 0.05 eV on a centre and 1 point on a share nine times in ten, but another choice of orbitals often changes a share by 10 to 60% of itself, and typically moves a centre by 0.1 eV, or by 0.3 for an early metal's d and 0.7 for a metal's p."}, "notes": ["Our DFT code projects the states on free atoms' orbitals, made orthogonal by Löwdin's method, and our own script averages over energy, so counts and shares are approximate.", "A shell's centre is the mean energy of the middle 80% of its filled states, over all its element's atoms, and its marks are the means around their 10% and 90% points. Its count includes its share of the bonds, so a formally empty shell has one too.", "Energies are from the Fermi level, and states are counted down to −12 eV, or −17 for Sc 3d. A shell may have gaps between its marks, so its centre is a mean and needn't be a level. Weight in a distant band can pull a mark far out, and the centre too.", "Densities of states are of both spins, and are converged to about 5%, except beside narrow peaks and in dips. Those at the Fermi level are averaged over about 0.1 eV, so beside a steep edge they take in its tail.", "The rest of the states lies in shells that aren't named, such as most elements' outer s, or in no orbital, as between the atoms. Most metals' empty p shells aren't projected on, so their neighbours' counts and shares take in part of that weight.", "The d shell of Sc is wide enough to take in part of the neighbours' states, so its weight in the filled states and at the Fermi level can be too high.", "The remaining notes are on the crystal's structure and ground state.", "r²SCAN can give a metal moments that are too large, or that the real one lacks, and can choose the wrong order."], "caution": "The crystal's structure or ground state is in some doubt; see the notes after the results.", "structure": {"cell": {"a": 3.949, "c": 11.871}, "sites": [["Sc", "2g", 0, 0, 0.3304], ["Mn", "1a", 0, 0, 0], ["Pd", "1c", 0.5, 0.5, 0], ["Pd", "2e", 0, 0.5, 0.5], ["Pd", "2h", 0.5, 0.5, 0.3322], ["Pd", "4i", 0, 0.5, 0.1632]], "relaxed_in": "r²SCAN", "starting_structure": "a calculated one from the Alexandria database"}, "values": {"filled_shells": {"Sc 3d": {"electrons_per_atom": 1.7, "centre_eV": -2.63, "lower_mark_eV": -4.6, "upper_mark_eV": -0.5}, "Mn 3d": {"electrons_per_atom": 5.4, "centre_eV": -2.99, "lower_mark_eV": -4.6, "upper_mark_eV": -1.2}, "Pd 4d": {"electrons_per_atom": 9.4, "centre_eV": -2.72, "lower_mark_eV": -4.5, "upper_mark_eV": -0.9}}, "states_at_the_fermi_level_per_eV_per_atom": 0.77, "mean_states_per_eV_per_atom_in_ranges_from_the_fermi_level": {"−1.5 to 0 eV": 1.16, "−0.3 to 0 eV": 0.96, "0 to 0.3 eV": 0.48, "0 to 1.5 eV": 0.21}, "shares_at_the_fermi_level_percent": {"Pd 4d": 64, "Sc 3d": 11, "Mn 3d": 3, "the rest": 22}, "states_at_the_fermi_level_per_eV_per_atom_of_its_element": {"Sc 3d": 0.51, "Mn 3d": 0.3, "Pd 4d": 0.66}}, "ground_state": {"method": "r²SCAN", "program": "our DFT code", "energy_above_hull_meV_per_atom": 8, "magnetic_order": "antiferromagnetic", "kind_of_order_is_decided_in_this_method": false}, "notes_on_the_results": {"notes": ["Within 1.5 eV of the Fermi level the density of states, per eV and atom and averaged over about 0.1 eV, is highest (2.04) at the lower end of that range. Within 1.5 eV of the Fermi level it is lowest (0.083) at +1.30 eV.", "The remaining notes are on the crystal's structure and ground state.", "The magnetic order is undecided, since the lowest states are too close to rank with confidence."]}, "run_times": {"this_property": ["Our DFT code, r²SCAN single point with density of states (24 atoms, 243 k-points, 867-point k-mesh for the density of states, spin-polarised): 2.6 min on 16 vCPUs (Intel Xeon)."]}}